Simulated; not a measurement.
{"formula": "AcPSe", "space_group": "I4mm", "property": "electric field gradients and quadrupole couplings", "method": {"name": "r²SCAN+rVV10", "program": "dft", "known_error": "In our tests on 74 crystals, 83 quadrupole couplings of various elements lay typically 10% from the measured ones, and within 25% four times in five, though small ones can be far off."}, "notes": ["The gradients are for atoms at rest. Vzz is the tensor's principal value of largest size. A site's number counts its element's sites in the structure's order.", "The values leave out spin–orbit coupling."], "caution": "Some of these results are doubtful; see the notes after them.", "values": {"sites": {"Ac1": {"Vzz_1e21_V_per_m2": 0.74, "asymmetry": 0.0, "Vzz_axis": "along c (towards a neighbouring Se)"}, "Ac2": {"Vzz_1e21_V_per_m2": 13.1, "asymmetry": 0.0, "Vzz_axis": "along c (towards a neighbouring Se)"}, "Ac3": {"Vzz_1e21_V_per_m2": 13.0, "asymmetry": 0.19, "Vzz_axis": "along c (towards a neighbouring Se)"}, "P": {"Vzz_1e21_V_per_m2": -12.7, "asymmetry": 0.59}, "Se1": {"Vzz_1e21_V_per_m2": -3.85, "asymmetry": 0.0}, "Se2": {"Vzz_1e21_V_per_m2": -3.45, "asymmetry": 0.0}, "Se3": {"Vzz_1e21_V_per_m2": 1.83, "asymmetry": 0.9}}}, "structure": {"cell": {"a": 6.053, "c": 17.831}, "sites": [["Ac", "2a", 0, 0, 0], ["Ac", "2a", 0, 0, 0.474], ["Ac", "4b", 0, 0.5, 0.2102], ["P", "8c", 0.187, 0.187, 0.8493], ["Se", "2a", 0, 0, 0.1756], ["Se", "2a", 0, 0, 0.6558], ["Se", "4b", 0, 0.5, 0.0314]], "relaxed_in": "r²SCAN+rVV10", "starting_structure": "a guess, made by putting other elements into another crystal's structure, and relaxing or resizing it with learned potentials"}, "ground_state": {"method": "r²SCAN+rVV10", "program": "dft", "energy_above_hull_meV_per_atom": 10, "magnetic_order": "none"}, "notes_on_the_results": {"notes": ["We haven't compared a gradient at Ac1, Ac2 and Ac3 with measurement, so the known error doesn't cover it.", "Where the asymmetry is near 1, Vzz's sign and axis say little.", "The remaining notes are on the crystal's structure and ground state.", "The crystal lies 10 meV per atom above another structure of this formula, one from Alexandria in space group Pnma.", "In r²SCAN+rVV10, a gap as narrow as this crystal's is often half the real one, or less."]}, "run_times": {"this_property": ["r²SCAN+rVV10 single point with electric field gradients (12 atoms, 147 k-points): 67 s on 4 vCPUs (Intel Xeon)."]}}